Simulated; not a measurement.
{"formula": "Ta2Se8I", "space_group": "I422", "property": "plasma frequency and Fermi velocity", "method": {"name": "r²SCAN+rVV10", "program": "The DFT code and BoltzTraP2 26.3.1", "known_error": "In our tests on 28 metals, its plasma frequencies missed the measured ones by 13% in the median and were mostly too high, most of all in the magnets Fe and FeSn, at 1.7 and 2.6 times the measured."}, "notes": ["The sums over the Fermi surface are at 300 K, without spin–orbit coupling. The plasma frequency is Drude's, unscreened. All electrons are taken to have one mean free path λ, which isn't calculated. Correlations that make electrons heavier are left out."], "caution": "Some of these results are doubtful; see the notes after them.", "structure": {"cell": {"a": 9.555, "c": 12.823}, "sites": [["Ta", "4c", 0, 0.5, 0], ["Ta", "4d", 0, 0.5, 0.25], ["Se", "16k", 0.046, 0.2853, 0.3696], ["Se", "16k", 0.121, 0.3127, 0.8804], ["I", "4e", 0, 0, 0.1542]], "relaxed_in": "r²SCAN+rVV10", "starting_structure": "a calculated one from the Materials Project"}, "values": {"plasma_frequency_eV": 1.4, "rms_fermi_velocity_1e5_m_per_s": 4.84, "resistivity_times_mean_free_path_1e-16_ohm_m2": 131, "lowest_plasma_frequency_eV": 0.32, "highest_plasma_frequency_eV": 2.38, "resistivity_times_mean_free_path_along_best_axis_1e-16_ohm_m2": 45.6, "resistivity_times_mean_free_path_along_worst_axis_1e-16_ohm_m2": null}, "measured": ["Measured: plasma energy 1.2 eV (along c)."], "ground_state": {"method": "r²SCAN+rVV10", "program": "dft", "energy_above_hull_meV_per_atom": 0, "magnetic_order": "none"}, "notes_on_the_results": {"notes": ["The plasma frequency is 0.32 eV in the ab plane and 2.38 along c, with a root mean square of 1.40. On their own k-mesh, these sums have 0.085 states per eV and atom at the Fermi level.", "The resistivity times λ is 2000 × 10⁻¹⁶ Ω m² in the ab plane and 45.6 along c, with a harmonic mean of 131. A product of over 999 isn't given as a value, since it is only rough, and the k-mesh's noise can make it far too low.", "These figures aren't quite converged: between the two densest k-meshes that were used, the lowest, the middle and the highest plasma frequency differ by 0.00, 0.00 and 0.09 eV, and their root mean square by 4%.", "A check of the slopes at some points suggests that the interpolation makes the plasma frequency about 3% too low.", "Its free electrons move almost only along one direction. Such a metal often opens a gap by a Peierls distortion, which needs a larger cell or less symmetry than the relaxation allows.", "In this method it has few carriers, whose number rests on a slight overlap of the bands, so these figures are only rough.", "The remaining notes are on the crystal's structure and ground state.", "The ground state's bands, in r²SCAN+rVV10, touch or overlap only slightly, and that functional can close a real gap."]}, "run_times": {"this_property": ["r²SCAN+rVV10 single point with band energies, 32 runs (22 atoms, 75 k-points): from 22 s (bands at 18 k-points) to 8.1 min (bands at 1,129 k-points) on 16 vCPUs (AMD EPYC), summing to 2.8 h.", "BoltzTraP2, band interpolation and Boltzmann transport, 6 runs (22 atoms, 2 bands): from 2 s (18 irreducible k-points) to 28 s (1,800 irreducible k-points) on 4 vCPUs (AMD EPYC), summing to 43 s.", "BoltzTraP2, band interpolation and Boltzmann transport, 2 runs (22 atoms, 2 bands): 2.1 min (5,214 irreducible k-points) and 22 min (14,671 irreducible k-points) on 32 vCPUs (AMD EPYC).", "Together these used 58 vCPU-hours."]}}